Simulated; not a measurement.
{"formula": "TlSn2Br5", "space_group": "I4/mcm", "property": "dielectric response", "method": {"name": "r²SCAN perturbation theory for the field, and r²SCAN+rVV10 finite displacements for the vibrations, at 0 K", "program": "dft", "known_error": "In our tests against measurements, in r²SCAN, electronic permittivities of main-group and closed-shell compounds were typically 4% too high (65 crystals)."}, "notes": ["The indices and the reflectance, at normal incidence, hold well below the gap and above the vibrations, and the polarisability is by Clausius and Mossotti's relation. A single permittivity is a mean over directions, and the single index and the reflectance follow from the mean electronic permittivity. The principal indices are listed lowest first, and the birefringence is their spread.", "Tensors have x along a and y in the plane of a and b, and a Born tensor is that of the atom at its site's listed position, with a row for each direction of the field. An element's sites are numbered in the structure's order.", "The listed frequencies are harmonic, at Γ and transverse, with each degenerate set given once. Stability away from Γ wasn't calculated.", "The values leave out spin–orbit coupling.", "The remaining notes are on the crystal's structure and ground state.", "Without spin–orbit coupling, the gap in r²SCAN+rVV10 of a halide of Tl or Pb is typically about 10% too narrow."], "caution": "Some of these results are doubtful; see the notes after them.", "values": {"static_permittivity": null, "electronic_permittivity": 5.66, "ionic_permittivity": null, "refractive_index": 2.38, "principal_refractive_indices": [2.229, 2.449, 2.449], "birefringence": 0.22, "reflectance_below_the_gap": 0.166, "electronic_polarisability_Å3_per_formula_unit": 35.6, "static_permittivity_tensor": null, "electronic_permittivity_tensor": [[6.0, 0, 0], [0, 6.0, 0], [0, 0, 4.97]], "born_charges_e": [{"site": "Tl", "mean": 2.11, "tensor": [[1.97, 0, 0], [0, 1.97, 0], [0, 0, 2.4]]}, {"site": "Sn", "mean": 3.63, "tensor": [[4.12, -0.25, 0], [-0.25, 4.12, 0], [0, 0, 2.64]]}, {"site": "Br1", "mean": -2.4, "tensor": [[-3.1, 0.25, 0], [-0.25, -3.1, 0], [0, 0, -1.0]]}, {"site": "Br2", "mean": -1.74, "tensor": [[-1.78, -0.06, -0.21], [-0.06, -1.78, -0.21], [-0.14, -0.14, -1.67]]}], "infrared_active_frequencies_cm-1": [14, 33, 42, 53, 74, 75, 84, 98, 121, 150, 159], "permittivity_that_each_adds": null, "other_optical_frequencies_cm-1": [27, 35, 38, 47, 48, 51, 54, 57, 67, 72, 76, 77, 80, 80, 89, 94, 109, 111, 130, 137, 147, 175], "highest_polar_longitudinal_frequency_cm-1": 184}, "structure": {"cell": {"a": 8.291, "c": 14.249}, "sites": [["Tl", "4a", 0, 0, 0.25], ["Sn", "8h", 0.1749, 0.6749, 0], ["Br", "4c", 0, 0, 0], ["Br", "16l", 0.1604, 0.6604, 0.3606]], "relaxed_in": "r²SCAN+rVV10", "starting_structure": "a calculated one from the Materials Project"}, "ground_state": {"method": "r²SCAN+rVV10", "program": "dft", "energy_above_hull_meV_per_atom": 0, "magnetic_order": "none"}, "notes_on_the_results": {"notes": ["The static permittivity is too unsure to count as a result. A polar vibration, at 14 cm⁻¹, is too near zero to tell whether the crystal would distort, since for such a vibration a real frequency under 20 cm⁻¹ can't be told from an imaginary one. As calculated, the static permittivity would be 459 in the plane of a and b and 15.7 along c, with a mean of 311. The polar vibrations' mean frequency, weighted by what each adds and taken over inverse squares, is only roughly 14 cm⁻¹.", "The lowest optical vibration's kinetic energy is 64% Sn and 35% Br, and the highest one's 54% Br and 46% Sn.", "The structure's symmetry forbids piezoelectricity."]}, "run_times": {"this_property": ["r²SCAN+rVV10 finite-difference Γ-point phonons with their ground state (16 atoms, 32 k-points): 44 s on 16 vCPUs (AMD EPYC).", "r²SCAN DFPT permittivity and Born charges with their ground state (16 atoms, 32 k-points, further k-points of its own for the field's response): 27 s on 16 vCPUs (AMD EPYC).", "Together these used 19 vCPU-minutes."]}}